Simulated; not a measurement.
{"formula": "Sc2Mg2AuHgZn2", "space_group": "P-4m2", "property": "Mössbauer parameters", "of": {"nucleus": "197Au"}, "method": {"name": "r²SCAN", "program": "dft", "known_error": "Those of linear gold(I) were 11 to 38% too small, and those of square-planar gold(III) up to 1.9 mm/s off, most of all where the measured one is near zero."}, "notes": ["Spin–orbit coupling is left out, which can move the gradients at and beside Au and Hg. In our tests it moved some heavy elements' by next to nothing, and Bi's in Bi₂Se₃ by over half.", "The line was fitted to shifts from −1.47 to +2.45 mm/s, so one outside that range may be further off."], "caution": "Some of these results are doubtful; see the notes after them.", "values": {"sites": {"Au": {"isomer_shift_mm_per_s": null, "quadrupole_splitting_mm_per_s": -0.1}}}, "structure": {"cell": {"a": 4.711, "c": 6.64}, "sites": [["Sc", "2g", 0, 0.5, 0.2428], ["Mg", "2g", 0, 0.5, 0.7565], ["Au", "1a", 0, 0, 0], ["Hg", "1c", 0.5, 0.5, 0.5], ["Zn", "1b", 0.5, 0.5, 0], ["Zn", "1d", 0, 0, 0.5]], "relaxed_in": "r²SCAN", "starting_structure": "a calculated one from the Open Quantum Materials Database"}, "ground_state": {"method": "r²SCAN", "program": "dft", "energy_above_hull_meV_per_atom": 5, "magnetic_order": "none"}, "notes_on_the_results": {"notes": ["The parameters are for atoms at rest. Velocities are for the γ ray of 77.3 keV. The splitting has the sign of eQVzz, for the ground level's tabulated quadrupole moment Q of +547 mb (Stone, IAEA, INDC(NDS)-0833, 2021).", "At Au the isomer shift comes out as +5.14 mm/s.", "At Au, a coarser mesh of k-points changes the quadrupole splitting by 0.07 mm/s.", "So its gradient, in 10²¹ V/m², isn't given as a value: Vzz = −0.94 along c and η = 0.", "By Löwdin's projections in the DFT code, Au's d orbitals hold 9.68 electrons, and dxy + dx²−y² − (dxz + dyz)/2 − dz² is 0.00, with z along the axis of Vzz. These counts move charge from anions to cations, so they compare only between sites with like neighbours, and to about 0.03 electron. A positive imbalance makes Vzz more positive, but uneven p orbitals, which aren't counted, often outweigh it.", "The isomer shift is against a source in Pt, from the density at the nucleus by a straight line that is fitted to the measured shifts of 12 sites. It misses those by nearly a fifth of their range, so the shift isn't given as a value."]}, "run_times": {"this_property": ["r²SCAN single point with electric field gradients (8 atoms, 2,592 k-points): 44 s on 4 vCPUs (Intel Xeon).", "r²SCAN single point with electric field gradients on a coarser k-mesh as a check (8 atoms, 1,280 k-points): 84 s on 4 vCPUs (Intel Xeon).", "r²SCAN single point (8 atoms, 640 k-points): 53 s on 4 vCPUs (Intel Xeon).", "Together these used 12 vCPU-minutes."]}}